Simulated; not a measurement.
{"defect": "a vacancy of O", "passivant": "H", "place": "1.1 Å into the amorphous SiO₂ from interface 1, Si(001) under SiO₂", "stack": "SiO₂ on Si(001)", "series": ["H at the O vacancy of amorphous SiO₂ in a stack of SiO₂ on Si(001), by its depth at interface 1, Si(001) under SiO₂"], "model": "The clean cell has 258 atoms and is 12.2 × 12.2 Å in the plane. It repeats 18 Å of Si and 12 Å of amorphous SiO₂, with no vacuum. In the plane the Si has r²SCAN's lattice constant (a = 5.444 Å). The film is one small, fully bonded network of about 2.3 g/cm³, which stands in for the glass. The channel's atoms with one, two and three bonds to O number 2, 6 and 2 at interface 1, and 4, 5 and 2 at interface 2. The cell is one of 48 networks that were annealed by switching bonds under a model of springs, with six H atoms on chosen sorts of site. The learned potential PET-MAD relaxed the lowest, and r²SCAN chose among eight for a low energy, a clean gap, a small field in the channel and a usual density. The cell was aged until 47 anneals and pushes with PET-MAD proposed nothing that r²SCAN put 0.01 eV lower. r²SCAN then relaxed its atoms and its period. A real interface has many local structures, and this is only one.", "method": "Plane-wave PAW DFT in our DFT code, with waves that fade out about a cutoff of 510 eV and end at 561, the one k-point (¼, ¼, ¼) and 0.01 eV of Gaussian smearing. The meta-GGA r²SCAN and the screened hybrid HSE06 each relaxed all the atoms, at a fixed lattice. The learned potential PET-MAD, which knows no charge, relaxed 48 starts of the bare defect and 50 with the passivant, and proposed their forms. Rough neutral single points, and then the relaxed states' orbitals, suggested which charges could be stable with the Fermi level between about -1.6 and 2.7 eV on HSE06's scale below. No charge past ±4 was tried, nor past ±2 in a cell that differs from the clean one only by an O atom or an added H. r²SCAN relaxed the likeliest forms, and any that were built by rule, with the charge +2, +1 or 0 when bare and +3, +1, 0 or −1 with the passivant. In each charge that the bare defect or the passivated one held, it also relaxed any new form among the lowest two that another learned potential found from those forms and 32 or more distortions. For the bare and the passivated defect that search had two rounds, whose starts and forms are counted together, repeats included. The second had more and other distortions, and handed up to twice as many forms to r²SCAN. HSE06 relaxed the lowest of them, and further starts. Each charge's lowest state was then solved again with a free spin and a search for lower electronic states. A charge counts only if it stays at the defect, and its periodic images are removed by this study's own solution of Komsa and Pasquarello's model for layered dielectrics. The single points are only of the charges that HSE06 holds. So small a cell can't show a shallow level. A layer's band edges are calculated apart, in the same functional on a k-mesh, and lined up by the potential at its inner atoms. They are the bulk material's, and lack a thin layer's confinement, though a monolayer's are those of the lone sheet. A crystal's have r²SCAN's shift from spin–orbit coupling, which nothing else has, and a glass's lie in the tails of its bands. No energy has vibrations or temperature.", "known_errors": "Against 10 measured activation energies of H₂'s reaction with dangling bonds and of the H's loss, with zero-point terms, HSE06 was 0.35 eV off on average (16% of their size). That missed our marks, but beat predicting no change between like cases. The others' mean misses were: HISS 0.36 eV (17%), r²SCAN 0.39 eV (18%). At the Si and Ge of a channel, its barriers counted from H₂ in the gas were on average 0.33 eV too low (21%), and its energies to free an H atom 0.48 eV too high (18%). Some of the measured barriers count from H₂ dissolved in the oxide, which could move that first error by 0.1 eV (6%) either way. Those are all in Si, SiGe, SiC or SiO₂, and no other material's, passivant's or step's energy was checked. r²SCAN's anharmonic X–H stretches were on average 2.6% from 12 measured ones, some of them on free surfaces. That failed our check, as it did no better between like cases than predicting no change. Against 10 measured levels of dangling bonds at Si and SiC under SiO₂, HSE06 was 0.58 eV off on average (28% of the gap). That failed our check, as it did no better between like cases than predicting no change. On Si its +1/0 levels were on average 0.31 eV too low (28%), and its 0/−1 levels 0.13 eV too high (12%). On SiC those of a C adatom over a second-layer C, which may not be the measured centre, were 2.01 eV too high (62%). Against 46 measured levels of main-group defects in bulk crystals, placed in the middle of such stacks' channels, HSE06 gave a value for 43, and was 0.13 eV off on average (7% of the gap). That missed our marks, but beat predicting no change between like cases. Against 24 measured levels of transition metals placed likewise, HSE06 was 0.18 eV off on average (13% of the gap). That passed our check. Against 9 measured levels in insulators, which are less surely assigned, HSE06 gave a value for 7, and was 0.54 eV off on average (8% of the insulator's calculated gap), mostly too low. That missed our marks, but beat predicting no change between like cases. Against 36 measured valence offsets at insulators, HSE06 was 0.73 eV off on average (36% of their size), mostly too low. That missed our marks, but beat predicting no change between like cases. HSE06's isotropic hyperfine couplings were a median of 22% from 9 measured ones. That missed our marks, but beat predicting no change between like cases. This stack's HSE06 barrier for holes from Si into amorphous SiO₂, as a mean over its interfaces, is 0.74 eV (17%) under the median of 4 laboratories' measurements. This stack's HSE06 barrier for electrons from the valence edge of Si into amorphous SiO₂, as a mean over its interfaces, is 0.49 eV (12%) under the median of 2 laboratories' measurements. A 4×4 k-mesh moved r²SCAN's formation energies of seven defects by up to 0.03 eV (about 1%) in a stack on Si that is 12 Å wide, and a Si vacancy's by 0.18 eV (about 5%) in one of 11 Å. The search for forms had one round unless the method says two, and it can miss a lower one, above all in a glass. After one round, a harder search put some charge over 0.1 eV lower in r²SCAN in 18 of 70 random defects, by 0.55 eV on average (19% of those formation energies) and up to 1.3. After two, a third round did so in 8 of 50 others, by 0.47 eV on average (23% of those formation energies) and up to 1.0. A state with fewer than two unpaired electrons had our DFT code's light search for lower electronic states, and its standard one lowered none of 180 such states. In 139 defects, VASP's r²SCAN levels on the same structures differed by 0.02 eV on average (0.8% of the first layer's HSE06 gap). In 73 cases drawn at random, a wider search from another seed found a passivated form over 0.1 eV lower in r²SCAN for 21, by up to 3.44 eV (74% of its binding energy). In 69 cases, VASP's r²SCAN binding energy on the same structures differed by 0.03 eV on average (0.5%).", "notes": ["In HSE06's charge +3 the passivant has left the vacancy's neighbours, and bonds only to O202. That charge's energies and levels are those of the open vacancy with the passivant beside it.", "The lone interstitial: In HSE06's charge +1 it brings the new bond O223–H259. In HSE06's charge −1 it brings the new bonds O140–Si149 and H141–H259. In HSE06's charge −1 one of the stack's own H atoms has left its bond (O140–H141) to form H₂, which makes another defect. Its energy and levels include that reaction.", "At a level outside the gap of Si, one of the two charges would in time give its carrier to those bands. It stays at the defect here, since this thin cell's gap is wider or its own atoms hold it.", "Bare: The defect may have further levels in its own layer's wider gap, since a charge whose orbital lies in the bands of Si can't be kept on it here.", "With the passivant: The defect may have further levels in its own layer's wider gap, since a charge whose orbital lies in the bands of Si can't be kept on it here.", "The interstitial H that some binding energies count from isn't at the named place in every charge. In HSE06 its charge +1 lies 5.7 Å into the amorphous SiO₂ and its charge −1 lies 5.5 Å into the amorphous SiO₂."], "conventions": "Edges, levels and orbitals count from each functional's own valence edge of Si, where that layer comes nearest to the bare defect, though a lone interstitial inside that layer counts from the edge at its own place. A built-in field makes that edge vary with depth, which moves any energy that changes the charge. A binding energy is what it takes to remove the passivant, and a reaction energy is negative where passivation gives energy off. An energy at an edge or at mid-gap has the Fermi level there in Si, and each defect in its lowest held charge. Atoms keep their numbers in the clean stack, added ones follow those, and z runs across the layers. Each near atom is at its periodic image nearest the defect, so a bond may cross the cell's edge. An IAO charge is an atom's charge in our DFT code's intrinsic atomic orbitals.", "band_edges_eV": {"HSE06": {"Si": {"valence": 0.0, "conduction": 1.13}, "amorphous SiO₂": {"valence": -3.62, "conduction": 3.85}}, "HISS": {"Si": {"valence": 0.0, "conduction": 1.41}, "amorphous SiO₂": {"valence": -4.11, "conduction": 4.43}}, "TASK": {"Si": {"valence": 0.0, "conduction": 1.0}, "amorphous SiO₂": {"valence": -3.41, "conduction": 5.09}}, "r²SCAN": {"Si": {"valence": 0.0, "conduction": 0.76}, "amorphous SiO₂": {"valence": -3.03, "conduction": 3.33}}, "G₀W₀ from HSE06, in the bulk crystal, on HSE06's scale, with no like correction to the defect's levels": {"known_error": "G₀W₀'s edges aren't shown to be better than the hybrids'. It has no vertex terms or vibrations, its gap of Si is 1.41 eV, or 26% over the 1.12 measured at room temperature, and a start from r²SCAN made seven crystals' gaps 6 to 15% narrower.", "Si": {"valence": -0.55, "conduction": 0.86}}}, "binding_energy_eV": {"against a free H atom": {"with both in charge +1": {"HSE06": 4.16, "HISS": 4.24, "r²SCAN": 4.16}, "with both in charge 0": {"HSE06": 0.85, "HISS": 0.91, "r²SCAN": 1.04}, "at the valence edge": {"HSE06": 2.25, "HISS": 2.46, "r²SCAN": 2.12}, "at mid-gap": {"HSE06": 1.69, "HISS": 1.76, "r²SCAN": 1.74}, "at the conduction edge": {"HSE06": 1.12, "HISS": 1.05, "r²SCAN": 1.36}}, "against interstitial H, as found at one place 2.3 Å into the amorphous SiO₂": {"at the valence edge, where HSE06 gives that the charge +1": {"HSE06": 0.92, "r²SCAN": 1.06}, "at mid-gap, where HSE06 gives that the charge +1": {"HSE06": 0.92, "r²SCAN": 0.92}, "at the conduction edge, where HSE06 gives that the charge −1": {"HSE06": 0.09, "r²SCAN": 0.16}}}, "reaction_energy_at_mid-gap_eV": {"exchanging atoms with H₂ molecules": {"HSE06": 0.58, "HISS": 0.51, "r²SCAN": 0.6}}, "effect on the gap of Si": {"bare, it is neutral across the gap; with the passivant, it has the charge +1 across the gap, as a fixed charge or an ionised donor": ["HSE06", "HISS", "TASK", "r²SCAN"]}, "lowest_held_charges_as_the_Fermi_level_rises_through_that_gap": {"bare": {"HSE06": ["0"], "HISS": ["0"], "TASK": ["0"], "r²SCAN": ["0"]}, "passivated": {"HSE06": ["+1"], "HISS": ["+1"], "TASK": ["+1"], "r²SCAN": ["+1"]}}, "charge_transition_levels_eV": {"bare": {"+2/+1, which are never the lowest together in HSE06": {"HSE06": 0.57, "HISS": 0.7, "TASK": 0.09, "r²SCAN": 0.27}, "+2/0": {"HSE06": -0.67, "HISS": -0.54, "TASK": -0.96, "r²SCAN": -0.89}, "+1/0, which are never the lowest together in HSE06": {"HSE06": -1.91, "HISS": -1.79, "TASK": -2.02, "r²SCAN": -2.05}}, "passivated": {"+3/+1": {"HSE06": -1.34, "HISS": -1.26, "TASK": -2.01, "r²SCAN": -1.6}, "+1/0, which are never the lowest together in HSE06": {"HSE06": 1.4, "HISS": 1.55, "TASK": 1.44, "r²SCAN": 1.08}, "+1/−1": {"HSE06": 1.38, "HISS": 1.64, "TASK": 1.41, "r²SCAN": 1.11}, "0/−1, which are never the lowest together in HSE06": {"HSE06": 1.36, "HISS": 1.73, "TASK": 1.39, "r²SCAN": 1.13}}}, "agreement_of_the_functionals": {"spread_of_the_binding_energy_at_mid-gap": "0.07 eV, or 4% of HSE06's binding energy", "all_give_the_reaction_with_the_elements_one_sign": true}, "bare_at_mid-gap_in_HSE06": [{"charge": "0", "net_spin_moment_mu_B": 0, "atoms": [{"atom": "Si158", "bonds_angstrom": {"O225": 1.611, "O197": 1.624, "O189": 1.626, "Si153": 2.394}, "bond_angles_degrees": [99.7, 103.6, 107.5, 109.3, 111.2, 124.7], "iao_charge": 1.38, "iao_charge_in_the_clean_stack": 1.83}, {"atom": "Si153", "bonds_angstrom": {"O222": 1.608, "O203": 1.62, "O216": 1.646, "Si158": 2.394}, "bond_angles_degrees": [99.5, 102.9, 110.1, 110.2, 113.3, 119.5], "iao_charge": 1.38, "iao_charge_in_the_clean_stack": 1.84}], "distances_across_the_defect_angstrom": {"Si158–Si153": 2.39}, "new_bonds_angstrom": {"Si153–Si158": 2.39}, "largest_move_of_a_host_atom_angstrom": {"within 5 Å": 0.48, "beyond": 0.21}, "included_correction_for_periodic_images_eV": 0.0}], "passivated_in_HSE06": [{"charge": "+3", "net_spin_moment_mu_B": 0, "atoms": [{"atom": "H259", "bonds_angstrom": {"O202": 0.979}, "iao_charge": 0.42}, {"atom": "Si158", "bonds_angstrom": {"O225": 1.573, "O197": 1.588, "O189": 1.594, "O183": 1.787}, "bond_angles_degrees": [106.5, 106.6, 109.4, 110.4, 111.5, 112.5], "iao_charge": 1.82, "iao_charge_in_the_clean_stack": 1.83}, {"atom": "Si153", "bonds_angstrom": {"O222": 1.584, "O216": 1.597, "O203": 1.613, "O221": 1.767}, "bond_angles_degrees": [107.3, 108.3, 109.3, 110.1, 110.5, 111.3], "iao_charge": 1.82, "iao_charge_in_the_clean_stack": 1.84}], "distances_across_the_defect_angstrom": {"Si158–Si153": 6.07}, "new_bonds_angstrom": {"Si153–O221": 1.77, "Si158–O183": 1.79, "O202–H259": 0.98}, "largest_move_of_a_host_atom_angstrom": {"within 5 Å": 1.76, "beyond": 2.36}, "included_correction_for_periodic_images_eV": 0.96}, {"charge": "+1", "net_spin_moment_mu_B": 0, "atoms": [{"atom": "H259", "bonds_angstrom": {"Si158": 1.465}, "iao_charge": -0.19}, {"atom": "Si158", "bonds_angstrom": {"H259": 1.465, "O197": 1.608, "O189": 1.609, "O225": 1.609}, "bond_angles_degrees": [103.3, 109.7, 110.5, 110.5, 110.9, 111.7], "iao_charge": 1.57, "iao_charge_in_the_clean_stack": 1.83}, {"atom": "Si153", "bonds_angstrom": {"O216": 1.586, "O222": 1.592, "O203": 1.592, "O221": 1.815}, "bond_angles_degrees": [103.8, 107.0, 108.8, 110.6, 111.1, 115.1], "iao_charge": 1.82, "iao_charge_in_the_clean_stack": 1.84}], "distances_across_the_defect_angstrom": {"Si158–Si153": 4.33}, "new_bonds_angstrom": {"Si153–O221": 1.82, "Si158–H259": 1.46}, "largest_move_of_a_host_atom_angstrom": {"within 5 Å": 1.3, "beyond": 0.3}, "included_correction_for_periodic_images_eV": 0.14, "near_atoms_angstrom": {"H259": [0.06, 0.42, 0.44], "Si158": [1.33, 0.97, -0.02], "O189": [1.91, 0.17, -1.28], "O202": [-1.87, -0.43, -1.68], "O203": [-1.97, -1.01, 1.44], "O222": [0.29, -2.32, 1.33], "O197": [1.14, 2.47, -0.58], "Si153": [-1.26, -2.35, 0.97], "O225": [2.41, 0.95, 1.18], "O216": [-1.47, -2.73, -0.55], "Si129": [-1.47, -1.98, -2.05], "O195": [-2.42, 2.13, -1.0], "Si126": [-2.3, 1.07, -2.24], "Si121": [2.5, -1.15, -2.01], "O196": [3.06, -2.08, -0.78], "Si130": [0.99, 3.02, -2.1], "Si119": [0.6, -1.83, -3.29], "O243": [1.08, 2.22, 3.04], "Si165": [2.5, 1.56, 2.67], "O221": [-2.02, -3.63, 2.01]}}, {"charge": "0", "net_spin_moment_mu_B": 1, "atoms": [{"atom": "H259", "bonds_angstrom": {"Si153": 1.452}, "iao_charge": -0.18}, {"atom": "Si158", "bonds_angstrom": {"O225": 1.609, "O197": 1.62, "O189": 1.62}, "bond_angles_degrees": [102.3, 110.0, 112.2], "iao_charge": 1.36, "iao_charge_in_the_clean_stack": 1.83}, {"atom": "Si153", "bonds_angstrom": {"H259": 1.452, "O222": 1.601, "O203": 1.607, "O216": 1.641}, "bond_angles_degrees": [105.8, 106.8, 108.9, 111.3, 112.0, 112.2], "iao_charge": 1.57, "iao_charge_in_the_clean_stack": 1.84}], "distances_across_the_defect_angstrom": {"Si158–Si153": 4.07}, "new_bonds_angstrom": {"Si153–H259": 1.45}, "largest_move_of_a_host_atom_angstrom": {"within 5 Å": 1.04, "beyond": 0.12}, "hirshfeld_spins": {"Si158": 0.58}, "hyperfine_couplings_MHz": [{"atom": "Si158", "isotope": "Si-29", "isotropic": -939.8, "principal_values": [-1051.4, -884.2, -883.8]}, {"atom": "O225", "isotope": "O-17", "isotropic": -55.4, "principal_values": [-79.0, -44.1, -42.9]}, {"atom": "O189", "isotope": "O-17", "isotropic": -45.4, "principal_values": [-72.6, -32.4, -31.2]}, {"atom": "O197", "isotope": "O-17", "isotropic": -39.7, "principal_values": [-61.0, -29.5, -28.6]}], "included_correction_for_periodic_images_eV": 0.0}, {"charge": "−1", "net_spin_moment_mu_B": 0, "atoms": [{"atom": "H259", "bonds_angstrom": {"Si153": 1.447}, "iao_charge": -0.15}, {"atom": "Si158", "bonds_angstrom": {"O225": 1.673, "O197": 1.69, "O189": 1.7}, "bond_angles_degrees": [94.4, 99.1, 102.3], "iao_charge": 0.94, "iao_charge_in_the_clean_stack": 1.83}, {"atom": "Si153", "bonds_angstrom": {"H259": 1.447, "O222": 1.605, "O203": 1.612, "O216": 1.645}, "bond_angles_degrees": [104.7, 106.7, 110.0, 110.1, 111.1, 114.4], "iao_charge": 1.56, "iao_charge_in_the_clean_stack": 1.84}], "distances_across_the_defect_angstrom": {"Si158–Si153": 4.25}, "new_bonds_angstrom": {"Si153–H259": 1.45}, "largest_move_of_a_host_atom_angstrom": {"within 5 Å": 1.3, "beyond": 0.32}, "localised_orbitals": [{"eV": 0.77, "spin": "both", "filling": 1.0, "share_on_the_near_atoms": 0.72, "largest_shares": {"Si158": 0.48, "O189": 0.08}}], "included_correction_for_periodic_images_eV": 0.1}], "hydrogen's_vibrations_in_r²SCAN": {"charge": "+1", "stretches_with_only_that_bond's_atoms_moving_per_cm": [{"bond": "Si158–H259", "length_angstrom": 1.465, "with_H": {"harmonic": 2324, "anharmonic_fundamental": 2265}, "with_D": {"harmonic": 1672, "anharmonic_fundamental": 1642}}], "harmonic_modes_of_its_H_with_all_other_atoms_held_per_cm": [812, 837, 2289], "their_zero_point_energy_eV": {"H": 0.244, "D": 0.173}}, "higher_forms_with_the_passivant": {"charge +3": {"r²SCAN": [{"eV_higher": 0.37, "net_spin_moment_mu_B": 0, "new_bonds_angstrom": {"Si153–O221": 1.8, "Si158–O183": 1.62, "O189–H259": 0.97}, "broken_bonds_angstrom": {"Si122–O183": 2.92}}, {"eV_higher": 1.15, "net_spin_moment_mu_B": 0, "new_bonds_angstrom": {"Si153–O221": 1.74, "Si158–O183": 1.77, "O222–H259": 0.99}}]}, "charge +1": {"r²SCAN": [{"eV_higher": 0.26, "net_spin_moment_mu_B": 0, "new_bonds_angstrom": {"Si153–H259": 1.64, "Si158–H259": 1.63}}, {"eV_higher": 0.52, "net_spin_moment_mu_B": 0, "new_bonds_angstrom": {"Si153–Si158": 2.38, "O197–H259": 0.97}}, {"eV_higher": 0.89, "net_spin_moment_mu_B": 0, "new_bonds_angstrom": {"Si153–Si158": 2.39, "O225–H259": 1.0}}, {"eV_higher": 0.98, "net_spin_moment_mu_B": 0, "new_bonds_angstrom": {"Si153–Si158": 2.4, "O189–H259": 0.98}}, {"eV_higher": 1.11, "net_spin_moment_mu_B": 0, "new_bonds_angstrom": {"Si153–Si158": 2.4, "O203–H259": 0.99}}]}, "charge 0": {"r²SCAN": [{"eV_higher": 0.06, "net_spin_moment_mu_B": 1, "new_bonds_angstrom": {"Si158–H259": 1.47}}, {"eV_higher": 0.11, "net_spin_moment_mu_B": 1, "new_bonds_angstrom": {"Si153–H259": 1.47}}, {"eV_higher": 0.31, "net_spin_moment_mu_B": 1, "new_bonds_angstrom": {"Si158–H259": 1.46}}]}}, "run_times": ["r²SCAN relaxation in our DFT code, 21 runs (258 to 259 atoms): 66 to 1,741 s each on 16 vCPUs (AMD EPYC, AMD EPYC 9755, Intel Xeon, Intel Xeon 6975P-C, Intel Xeon Platinum 8488C).", "search of the defect's forms with the learned potential PET-MAD, 6 runs (257 to 259 atoms): 297 to 522 s each on 16 vCPUs (AMD EPYC).", "r²SCAN single point with a search for lower states in our DFT code (258 atoms): 119 s on 16 vCPUs (AMD EPYC).", "r²SCAN rough single points on the proposed forms in our DFT code, 9 runs (257 to 259 atoms): 65 to 226 s each on 16 vCPUs (AMD EPYC 9755, Intel Xeon, Intel Xeon 6975P-C).", "r²SCAN relaxation in our DFT code, 43 runs (257 to 259 atoms): 11 to 31 s each on one H100.", "relaxations with a learned potential, and not DFT, 19 runs (257 to 259 atoms): 7 to 26 s each on one shared H100.", "r²SCAN single point with a search for lower states in our DFT code, 12 runs (257 to 259 atoms): 11 to 15 s each on one H100.", "HSE06 relaxation in our DFT code, 11 runs (257 to 259 atoms): 15 to 42 s each on one H100.", "HSE06 single point with a search for lower states in our DFT code (258 atoms): 34 s on one H200.", "HSE06 single point with a search for lower states in our DFT code, 10 runs (257 to 259 atoms): 34 to 46 s each on one H100.", "HISS single point with a search for lower states in our DFT code, 7 runs (257 to 258 atoms): 49 to 50 s each on one H100.", "HISS single point with a search for lower states in our DFT code (258 atoms): 60 s on one H200.", "TASK single point with a search for lower states in our DFT code, 7 runs (257 to 258 atoms): 11 to 14 s each on one H100.", "TASK single point with a search for lower states in our DFT code (258 atoms): 103 s on 16 vCPUs (AMD EPYC).", "r²SCAN displacements of hydrogen in our DFT code (258 atoms): 727 s on 16 vCPUs (AMD EPYC 9755)."]}